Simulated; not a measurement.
{"formula": "LaGd3Cr4O12", "space_group": "Pm", "property": "magnetic ground state among collinear orders", "method": {"name": "r²SCAN+U (U = 1 eV on Cr)", "program": "dft", "known_error": "On oxides and halides with a U in our tests, it told rightly whether a magnet has a net moment or is an antiferromagnet in 158 of 184, missed measured ordered moments by 0.3 μB on average, and gave an order to 10 of 11 that really have none. Its competing phases and elements may have used any of our builds. Put on one zero, their energies agreed within 0.13 meV per atom in nine of ten, but about one magnetic run in fifty ended in another state."}, "notes": ["The moments are spins alone, and a site's is that within a sphere whose radius is about 0.4 of its atom's shortest bond.", "A label such as Gd1 counts that element's sites, in the structure's order.", "In our tests on oxides, the gap in r²SCAN with a U missed measured ones by 0.5 eV on average, and was about as often too wide as too narrow."], "caution": "Some of these results are doubtful; see the notes after them.", "values": {"magnetic_order": "ferrimagnetic", "kind_of_order_is_decided_in_this_method": false, "net_moment_μB_per_formula_unit": 7.0, "magnetisation_T": 0.36, "site_moments_μB": {"Gd1": 6.86, "Gd2": -6.86, "Gd3": 6.86, "Cr1": [2.36, -2.36], "Cr2": [2.37, -2.37]}, "list_of_orders": [{"order": "the ground state's order (spins opposed in all of the Cr1–Cr1 pairs at 3.79 Å, all of the Cr2–Cr2 pairs at 3.80 Å, all of the Cr1–Cr2 pairs at 3.85 Å, all of the Cr2–Cr2 pairs at 3.87 Å, all of the Gd2–Gd3 pairs at 3.73 Å and all of the Gd1–Gd2 pairs at 3.89 Å)", "energy_meV_per_magnetic_atom": -27}, {"order": "spins opposed in all of the Cr1–Cr1 pairs at 3.79 Å, all of the Cr2–Cr2 pairs at 3.80 Å, all of the Cr1–Cr2 pairs at 3.85 Å, all of the Cr2–Cr2 pairs at 3.87 Å, all of the Gd2–Gd3 pairs at 3.73 Å and none of the Gd1–Gd2 pairs at 3.89 Å", "energy_meV_per_magnetic_atom": -26}, {"order": "spins opposed in all of the Cr1–Cr1 pairs at 3.79 Å, all of the Cr2–Cr2 pairs at 3.80 Å, all of the Cr1–Cr2 pairs at 3.85 Å, all of the Cr2–Cr2 pairs at 3.87 Å, none of the Gd2–Gd3 pairs at 3.73 Å and all of the Gd1–Gd2 pairs at 3.89 Å", "energy_meV_per_magnetic_atom": -26}, {"order": "Cr opposed to Gd", "energy_meV_per_magnetic_atom": -11.4}, {"order": "parallel spins", "energy_meV_per_magnetic_atom": 0}]}, "structure": {"cell": {"a": 5.367, "b": 7.663, "c": 5.527, "beta": 90.07}, "sites": [["La", "1a", 0.0001, 0, -0.0015], ["Gd", "1a", 0.4771, 0, 0.5097], ["Gd", "1b", 0.5043, 0.5, 0.3996], ["Gd", "1b", 0.9774, 0.5, 0.8956], ["Cr", "2c", 0.4903, 0.2531, 0.9553], ["Cr", "2c", 0.9925, 0.2525, 0.4536], ["O", "1a", 0.5639, 0, 0.9257], ["O", "1a", 0.8969, 0, 0.441], ["O", "1b", 0.0862, 0.5, 0.4806], ["O", "1b", 0.395, 0.5, 0.9862], ["O", "2c", 0.199, 0.21, 0.7445], ["O", "2c", 0.2943, 0.2044, 0.2552], ["O", "2c", 0.6968, 0.3013, 0.6616], ["O", "2c", 0.7888, 0.3017, 0.1593]], "relaxed_in": "r²SCAN+U (U = 1 eV on Cr)", "starting_structure": "a guess, made by putting other elements into another crystal's structure, and relaxing or resizing it with learned potentials"}, "ground_state": {"method": "r²SCAN+U", "program": "dft", "energy_above_hull_meV_per_atom": 7}, "notes_on_the_results": {"notes": ["By their coarse meshes of k-points, the list's energies can be several meV off.", "The magnetic order is undecided, since the lowest states are too close to rank with confidence. One of them has a net moment of 21.0 μB per formula unit, and the values are for another. Cr spins are opposed in all of the Cr1–Cr1 pairs at 3.78 Å and in all of the Cr2–Cr2 pairs at 3.79 Å. Gd spins are opposed in all of the Gd2–Gd3 pairs at 3.73 Å and in all at 3.77 Å. The pairs of Cr spins that O bridges at over 140° are Cr–O–Cr at 3.78 to 3.88 Å (148 to 155°), all opposed.", "This is the lowest state found from 56 collinear starts. The list's distances and energies, per Gd or Cr atom, are from rougher runs with fewer k-points, on the structure relaxed from parallel spins. With the two compared states relaxed and with the full k-points, this state lies 28 meV per Gd or Cr atom below parallel spins. The list leaves out further states, from −26 up."]}}